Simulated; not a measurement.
{"formula": "KTlGeF6", "space_group": "P312", "property": "effective masses", "method": {"name": "r²SCAN without spin–orbit coupling or phonons, as the bare bands' conductivity masses, averaged over each edge's carriers at 300 K", "program": "The DFT code and BoltzTraP2 26.3.1", "known_error": "Without spin–orbit coupling, masses in compounds of Tl, Pb, Bi, Po or At can be far off, and in our tests on two lead chalcogenides were about four times the measured ones or more."}, "notes": ["A carrier's mass is the harmonic mean over directions.", "The distance to the next band is the least at one k-point, among the states within 0.1 eV of the edge.", "Spin–orbit coupling on its heavy atoms can change the masses markedly.", "Coordinates of k are in the reciprocal axes of the conventional cell.", "The remaining notes are on the crystal's structure and ground state.", "Without spin–orbit coupling, the gap in r²SCAN of a halide of Tl or Pb is typically about 10% too narrow.", "With spin–orbit coupling a gap in r²SCAN is usually too narrow, so it needn't be nearer the real one than the gap without."], "structure": {"cell": {"a": 6.143, "c": 5.142}, "sites": [["K", "1a", 0, 0, 0], ["Tl", "1d", "1/3", "2/3", 0.5], ["Ge", "1e", "2/3", "1/3", 0], ["F", "6l", 0.4254, 0.091, 0.7992]], "relaxed_in": "r²SCAN", "starting_structure": "a calculated one from the Alexandria database"}, "values": {"electron_mass_mₑ": 0.74, "electron_masses_by_direction_mₑ": {"in the ab plane": 0.9, "along c": 0.54}, "electron_density_of_states_mass_mₑ": 0.74, "effective_density_of_conduction_states_at_300_K_per_cm3": 1.6e+19, "conduction_bottom_at": "A", "distance_to_the_next_conduction_band_eV": 1.68, "hole_mass_mₑ": 1.9, "hole_masses_by_direction_mₑ": {"in the ab plane": 1.9, "along c": 1.9}, "hole_density_of_states_mass_mₑ": 2.8, "effective_density_of_valence_states_at_300_K_per_cm3": 1.2e+20, "valence_top_at": "near k = (0.33, 0.33, 0.21)", "distance_to_the_next_valence_band_eV": 1.0}, "ground_state": {"method": "r²SCAN", "program": "dft", "energy_above_hull_meV_per_atom": 57, "magnetic_order": "none"}, "run_times": {"this_property": ["r²SCAN single point with band energies, 3 runs (9 atoms, 80 k-points): from 5 s (bands at 1 k-point) to 33 s (bands at 67 k-points) on 4 vCPUs (Intel Xeon), summing to 48 s.", "r²SCAN single point with band energies, 3 runs (9 atoms, 80 k-points): from 15 s (bands at 204 k-points) to 20 s (bands at 320 k-points) on 16 vCPUs (Intel Xeon), summing to 51 s.", "BoltzTraP2, band interpolation and Boltzmann transport (9 atoms, 2 bands, 287 irreducible k-points): 6 s on 4 vCPUs (AMD EPYC).", "Together these used 17 vCPU-minutes."]}}